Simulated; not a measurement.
{"formula": "BN", "space_group": "F-43m", "property": "a dopant's or impurity's charge states, levels and formation energy", "of": {"defect": "interstitial Al"}, "series": ["Guests between the atoms in BN (F-43m)", "Al between the atoms in different crystals"], "results": {"r²SCAN": {"method": {"name": "r²SCAN supercell at one k-point, searched from several starting structures in PBEsol, corrected for its size, and set against HSE06's band edges, with the energies of the states that are stable or nearly so from a larger supercell of 280 atoms", "program": "VASP 6.6.1 for the supercells and the alignment of the band edges, and our DFT code for the host's permittivities, gap in HSE06 and competing phases, with our own scripts for the search, the relaxations and the size correction", "known_error": "As it's run here, against 10 measured levels of interstitials (all in Si or Ge), this method was 0.08 eV off on average, or 7% of the gap (18% at worst), where guessing mid-gap is 27% off. Any that it didn't find in the gap (2) count as at its edge. That passed our mark. The tests of the method as it's run here weren't blind: the calculation, and our rules for which values count, were refined after results on those cases had been seen, though nothing was fitted to them. Formation energies were checked only for 8 interstitial 3d metals in Si, and were 0.43 eV (16%) from measured ones on average, and mostly too low.", "formation_energies": "They are VASP's, all lowered by 0.12 eV, which is our DFT code's difference from it on single points at a charge of +1, each with its own elements. That is because VASP's PAW files here are lighter."}, "values": {"host_band_gap_in_HSE06_eV": 5.79, "stable_charges": [3, 1, 0, -1], "further_charges_may_be_stable": true, "transition_levels": [{"charges": "+3/+1", "above_valence_band_eV": 2.08, "below_conduction_band_eV": 3.71}, {"charges": "+1/0", "above_valence_band_eV": 3.6, "below_conduction_band_eV": 2.19}, {"charges": "0/-1", "above_valence_band_eV": 4.87, "below_conduction_band_eV": 0.92}], "formation_energy_with_fermi_level_at_valence_band_top_eV": {"+3": 5.43, "+1": 9.59, "0": 13.19, "-1": 18.06}, "formation_energy_with_fermi_level_in_mid_gap_eV": 12.49, "growth_for_these_energies": {"favours_the_defect": "most", "chemical_potentials_from_elements_at_0_K_eV": {"Al": -0.63}, "in_equilibrium_with": ["elemental B", "solid AlN from the Materials Project"]}, "unpaired_electrons": {"+3": 0, "+1": 0, "0": 1, "-1": 0}}, "bader_charges": {"method": "Bader's partition of r²SCAN's density in our DFT code, on VASP's structures and spins, in units of e. They are usually much smaller than formal charges.", "doubt": "For this defect, or for many in silicon, our DFT code warned of the partition, or left some electrons in basins without a nucleus. So all these charges may be far off.", "by_the_cell's_charge": {"+3": {"guest": 2.52, "nearest_neighbours": [{"element": "N", "count": 4, "mean_charge": -2.35, "in_the_perfect_crystal": -2.26}]}, "+1": {"guest": 2.51, "nearest_neighbours": [{"element": "N", "count": 4, "mean_charge": -2.34, "in_the_perfect_crystal": -2.26}]}, "0": {"guest": 2.5, "nearest_neighbours": [{"element": "N", "count": 4, "mean_charge": -2.36, "in_the_perfect_crystal": -2.26}]}, "−1": {"guest": 2.5, "nearest_neighbours": [{"element": "B", "count": 1, "mean_charge": 0.84, "in_the_perfect_crystal": 2.26}, {"element": "N", "count": 4, "mean_charge": -2.37, "in_the_perfect_crystal": -2.26}]}}}, "second_code": {"method": "Our DFT code repeated the stable states in r²SCAN as single points on VASP's structures and spins, with its own PAW files and its own energies of the elements. It then searched each for a lower electronic state, with the spin free and the atoms held. The structures, the band edges, any change in a larger supercell and any hydrogen-like estimate are taken from the first calculation, so those aren't checked.", "levels_above_valence_band": {"(+3/+1)": {"VASP_eV": 2.08, "dft_eV": 2.1, "difference_as_percent_of_the_gap": 0.2}, "(+1/0)": {"VASP_eV": 3.6, "dft_eV": 3.61, "difference_as_percent_of_the_gap": 0.2}, "(0/−1)": {"VASP_eV": 4.87, "dft_eV": 4.86, "difference_as_percent_of_the_gap": -0.2}}, "formation_energy_from_the_elements_in_mid_gap": {"VASP_eV": 11.98, "dft_eV": 11.86, "difference_as_percent": -1.0}, "search_by_charge": {"+3": "It found no state more than 0.05 eV lower.", "+1": "It found no state more than 0.05 eV lower.", "0": "It found no state more than 0.05 eV lower.", "−1": "It found no state more than 0.05 eV lower."}}, "g0w0": {"method": "Our DFT code ran G₀W₀ from r²SCAN, without spin–orbit coupling, on the host's own cell, with a k-mesh of 6×6×6, and on the defect's closed shells, with the supercell's 128 sites and one k-point. A closed shell's quasiparticle gives the level with the atoms held, and our own code corrects that for the cell's size, taking its charge as a point. VASP's energy of the relaxation that follows is added where an electron leaves, and subtracted where one arrives. A level that takes several electrons at once is the mean of its steps. These levels weren't converged in the cell's size or checked against measurements, and a d or f level can depend strongly on the functional from which G₀W₀ starts.", "host's_gap_eV": 6.64, "levels": {"(+1/0)": {"r²SCAN's_level_as_percent_of_HSE06's_gap": 62, "G₀W₀'s_level_above_its_valence_band_eV": 4.08, "as_percent_of_its_gap": 61, "steps": [{"from_charge": 1, "to_charge": 0, "G₀W₀'s_level_with_the_atoms_held_eV": 5.24, "r²SCAN's_relaxation_energy_eV": 1.1, "change_in_a_larger_supercell_eV": -0.06}]}, "(0/−1)": {"r²SCAN's_level_as_percent_of_HSE06's_gap": 84, "G₀W₀'s_level_above_its_valence_band_eV": 5.24, "as_percent_of_its_gap": 79, "steps": [{"from_charge": -1, "to_charge": 0, "G₀W₀'s_level_with_the_atoms_held_eV": 4.34, "r²SCAN's_relaxation_energy_eV": 0.97, "change_in_a_larger_supercell_eV": -0.07}]}}}}, "HSE06": {"method": {"name": "HSE06 supercell at one k-point, with the atoms relaxed from where r²SCAN left them after a search in PBEsol, and corrected for its size, with r²SCAN's changes of energy in a larger supercell of 280 atoms", "program": "Our DFT code, after the semilocal runs in VASP 6.6.1, with our own scripts for the search, the relaxations and the size correction", "known_error": "As it's run here, against 9 measured levels of interstitials (all in Si or Ge), this method was 0.13 eV off on average, or 12% of the gap (28% at worst), where guessing mid-gap is 26% off. Any that it didn't find in the gap (2) count as at its edge. That missed our pass mark, since it lacked over a fifth of the levels. It gave no value for 1 more. The tests of the method as it's run here weren't blind: the calculation, and our rules for which values count, were refined after results on those cases had been seen, though nothing was fitted to them."}, "values": {"host_band_gap_eV": 5.79, "stable_charges": [3, 1, 0, -1], "further_charges_may_be_stable": true, "transition_levels": [{"charges": "+3/+1", "above_valence_band_eV": 1.97, "below_conduction_band_eV": 3.82}, {"charges": "+1/0", "above_valence_band_eV": 3.56, "below_conduction_band_eV": 2.23}, {"charges": "0/-1", "above_valence_band_eV": 4.74, "below_conduction_band_eV": 1.05}], "capture_of_a_carrier": {"charge_before": 0, "captures": "hole", "zero_phonon_line_eV": 3.56, "relaxation_energy_eV": 1.15, "mean_phonon_energy_meV": 109, "huang_rhys_factor": 10.6, "classical_barrier_to_nonradiative_capture_eV": 1.27, "emission_peak_if_radiative_eV": 2.41, "emission_width_at_300_K_eV": 0.84}}}, "DD-RSH-CAM": {"method": {"name": "DD-RSH-CAM supercell at one k-point, with the atoms relaxed from where r²SCAN left them after a search in PBEsol, and corrected for its size, with r²SCAN's changes of energy in a larger supercell of 280 atoms", "program": "Our DFT code, after the semilocal runs in VASP 6.6.1, with our own scripts for the search, the relaxations and the size correction", "known_error": "As it's run here, against 9 measured levels of interstitials (all in Si or Ge), this method was 0.23 eV off on average, or 20% of the gap (54% at worst), and mostly too high, where guessing mid-gap is 26% off. Any that it didn't find in the gap (2) count as at its edge. That missed our pass mark, since it lacked over a fifth of the levels. It gave no value for 1 more. The tests of the method as it's run here weren't blind: the calculation, and our rules for which values count, were refined after results on those cases had been seen, though nothing was fitted to them."}, "values": {"host_band_gap_eV": 6.54, "stable_charges": [3, 1, 0, -1], "further_charges_may_be_stable": true, "transition_levels": [{"charges": "+3/+1", "above_valence_band_eV": 2.45, "below_conduction_band_eV": 4.09}, {"charges": "+1/0", "above_valence_band_eV": 4.06, "below_conduction_band_eV": 2.48}, {"charges": "0/-1", "above_valence_band_eV": 5.26, "below_conduction_band_eV": 1.28}], "capture_of_a_carrier": {"charge_before": 0, "captures": "hole", "zero_phonon_line_eV": 4.06, "relaxation_energy_eV": 1.18, "mean_phonon_energy_meV": 109, "huang_rhys_factor": 10.8, "classical_barrier_to_nonradiative_capture_eV": 1.75, "emission_peak_if_radiative_eV": 2.88, "emission_width_at_300_K_eV": 0.86}}}}, "formation_energy_from_the_elements_in_mid_gap": {"about": "The guest comes from its element at 0 K, and any atom that it replaces returns to its own, so no compound limits their chemical potentials. The Fermi level is in the middle of HSE06's gap, and each method has its own lowest charge there. The elements have r²SCAN's structures and magnetic orders in each method, but for weak moments and moves worth under 0.05 eV, and any change that r²SCAN found in a larger supercell is added in each. Unless it's noted otherwise, the r²SCAN and rev-vdW-DF2 values are VASP's, shifted by our DFT code's difference from it on single points in r²SCAN. The HSE06 value comes from the same code and supercells as its levels, with no dispersion forces. The rev-vdW-DF2 value comes from single points in VASP on r²SCAN's structures and spins, at each charge within 0.5 eV of the lowest in r²SCAN. HSE06's and rev-vdW-DF2's formation energies haven't been checked against measurements.", "r²SCAN": {"program": "VASP, shifted towards our DFT code", "charge": 1, "energy_eV": 11.86}, "HSE06": {"program": "our DFT code", "charge": 1, "energy_eV": 11.81, "by_charge_with_fermi_level_at_valence_band_top_eV": {"+3": 4.98, "+1": 8.92, "0": 12.47, "−1": 17.21}}, "rev-vdW-DF2": {"program": "VASP, shifted towards our DFT code", "charge": 1, "energy_eV": 12.05}, "agreement": {"on_the_sign": "they agree", "spread_eV": 0.24, "spread_as_percent_of_the_mean_size": 2}}, "explaining_quantities": {"about": "These are for the first supercell, and the charges that came out stable, except those whose energy is only an estimate. Each functional relaxes from the last one's structure, and stops once it's predicted to gain under 8 meV more (16 in r²SCAN, after its first step), so distances may be a few hundredths of an Å off its own minimum, or still the last one's. One k-point can split bonds that should be equal, by as much as 6% for a soft centre in a narrow gap, and so a splitting of that size doesn't show a real distortion. A guest's move off its site may be false too. Orbitals are Kohn–Sham ones at the supercell's one k-point, which misses the band edges, and count from that functional's own valence-band top with no correction for the cell's charge, so they aren't transition levels. The nearest atoms needn't all be bonded.", "host_band_edges_on_r²SCAN's_structure_with_the_mean_potentials_aligned": {"r²SCAN": {"valence_band_top_eV": 0.0, "conduction_band_bottom_eV": 4.98}, "HSE06": {"valence_band_top_eV": -0.7, "conduction_band_bottom_eV": 5.09}}, "host_static_permittivity_in_r²SCAN_principal_values": [6.9, 6.9, 6.9], "r²SCAN": {"moments_and_shares": "within VASP's atomic spheres", "by_charge": {"+3": {"nearest_atoms_Å": {"N": [1.73, 1.75, 1.75, 1.75]}, "largest_move_of_a_host_atom_Å": 2.61, "the_cell's_moment_μB": 0, "highest_filled_orbital": {"eV": -0.22, "percent_on_the_guest": 0}, "lowest_empty_orbital": {"eV": 5.27, "percent_on_the_guest": 1}}, "+1": {"nearest_atoms_Å": {"N": [1.73, 1.74, 1.74, 1.77]}, "largest_move_of_a_host_atom_Å": 2.75, "the_cell's_moment_μB": 0, "highest_filled_orbital": {"eV": 0.96, "percent_on_the_guest": 1}, "lowest_empty_orbital": {"eV": 4.12, "percent_on_the_guest": 1}}, "0": {"nearest_atoms_Å": {"N": [1.75, 1.76, 1.77, 1.81]}, "largest_move_of_a_host_atom_Å": 2.61, "the_cell's_moment_μB": 1, "moment_on_the_guest_μB": 0.03, "highest_filled_orbital": {"eV": 2.59, "percent_on_the_guest": 4}, "lowest_empty_orbital": {"eV": 4.64, "percent_on_the_guest": 4}}, "-1": {"nearest_atoms_Å": {"N": [1.77, 1.77, 1.8, 1.88], "B": [2.03]}, "largest_move_of_a_host_atom_Å": 2.63, "the_cell's_moment_μB": 0, "highest_filled_orbital": {"eV": 3.39, "percent_on_the_guest": 5}, "lowest_empty_orbital": {"eV": 5.08, "percent_on_the_guest": 0}}}}, "HSE06": {"moments_and_shares": "Hirshfeld's and Voronoi's, in our DFT code", "by_charge": {"+3": {"nearest_atoms_Å": {"N": [1.74, 1.76, 1.76, 1.76]}, "largest_move_of_a_host_atom_Å": 2.61, "the_cell's_moment_μB": 0, "highest_filled_orbital": {"eV": -0.23, "percent_on_the_guest": 0}, "lowest_empty_orbital": {"eV": 6.09, "percent_on_the_guest": 2}}, "+1": {"nearest_atoms_Å": {"N": [1.75, 1.75, 1.75, 1.79]}, "largest_move_of_a_host_atom_Å": 2.75, "the_cell's_moment_μB": 0, "highest_filled_orbital": {"eV": 0.9, "percent_on_the_guest": 1}, "lowest_empty_orbital": {"eV": 4.92, "percent_on_the_guest": 4}}, "0": {"nearest_atoms_Å": {"N": [1.77, 1.77, 1.79, 1.82]}, "largest_move_of_a_host_atom_Å": 2.63, "the_cell's_moment_μB": 1, "moment_on_the_guest_μB": 0.11, "highest_filled_orbital": {"eV": 2.86, "percent_on_the_guest": 8}, "lowest_empty_orbital": {"eV": 5.45, "percent_on_the_guest": 6}}, "-1": {"nearest_atoms_Å": {"N": [1.78, 1.78, 1.81, 1.89], "B": [2.05]}, "largest_move_of_a_host_atom_Å": 2.64, "the_cell's_moment_μB": 0, "highest_filled_orbital": {"eV": 3.62, "percent_on_the_guest": 8}, "lowest_empty_orbital": {"eV": 5.91, "percent_on_the_guest": 1}}}}, "DD-RSH-CAM": {"moments_and_shares": "Hirshfeld's and Voronoi's, in our DFT code", "by_charge": {"+3": {"nearest_atoms_Å": {"N": [1.73, 1.75, 1.75, 1.76]}, "largest_move_of_a_host_atom_Å": 2.61, "the_cell's_moment_μB": 0, "highest_filled_orbital": {"eV": -0.26, "percent_on_the_guest": 0}, "lowest_empty_orbital": {"eV": 6.89, "percent_on_the_guest": 2}}, "+1": {"nearest_atoms_Å": {"N": [1.75, 1.75, 1.75, 1.79]}, "largest_move_of_a_host_atom_Å": 2.75, "the_cell's_moment_μB": 0, "highest_filled_orbital": {"eV": 0.91, "percent_on_the_guest": 1}, "lowest_empty_orbital": {"eV": 5.77, "percent_on_the_guest": 4}}, "0": {"nearest_atoms_Å": {"N": [1.77, 1.77, 1.79, 1.82]}, "largest_move_of_a_host_atom_Å": 2.63, "the_cell's_moment_μB": 1, "moment_on_the_guest_μB": 0.11, "highest_filled_orbital": {"eV": 2.96, "percent_on_the_guest": 8}, "lowest_empty_orbital": {"eV": 6.3, "percent_on_the_guest": 6}}, "-1": {"nearest_atoms_Å": {"N": [1.77, 1.77, 1.8, 1.88], "B": [2.05]}, "largest_move_of_a_host_atom_Å": 2.64, "the_cell's_moment_μB": 0, "highest_filled_orbital": {"eV": 3.76, "percent_on_the_guest": 8}, "lowest_empty_orbital": {"eV": 6.75, "percent_on_the_guest": 1}}}}}, "structure": {"host": {"relaxed_in": "r²SCAN", "relaxed_by": "our DFT code", "cell": {"a": 3.61}, "sites": [["B", "4a", 0, 0, 0], ["N", "4c", 0.25, 0.25, 0.25]], "starting_structure": "a measured one from the Crystallography Open Database"}, "defect_in_r²SCAN": {"supercell_vectors_Å": [[-7.219, 0.0, 7.219], [0.0, 7.219, 7.219], [-7.219, 7.219, 0.0]], "the_16_nearest_atoms_from_the_guest_by_charge_Å": {"+3": [["N", -1.0, 1.0, -1.0], ["N", 1.01, 1.0, 1.02], ["N", -1.0, -1.02, 1.02], ["N", 1.02, -1.02, -1.0], ["B", 0.0, 1.82, -1.82], ["B", -1.82, 0.0, -1.82], ["B", -1.82, 1.82, 0.0], ["B", 1.85, -0.02, -1.84], ["B", 0.02, -1.85, -1.84], ["B", -1.84, -1.85, 0.03], ["B", 1.85, 1.84, 0.03], ["B", -1.84, -0.02, 1.86], ["B", 0.02, 1.84, 1.86], ["B", 1.86, -1.86, -0.16], ["B", 1.85, 0.16, 1.86], ["B", -0.16, -1.85, 1.86]], "+1": [["N", -1.01, 1.01, -0.98], ["N", 0.98, 1.0, 1.03], ["N", -1.0, -0.98, 1.03], ["N", 0.92, -0.92, -1.2], ["B", 1.8, 1.85, 0.05], ["B", -1.85, -1.8, 0.05], ["B", -1.86, 0.04, -1.81], ["B", -0.04, 1.86, -1.81], ["B", -1.85, 1.85, 0.0], ["B", -0.02, 1.85, 1.85], ["B", -1.85, 0.02, 1.85], ["B", 1.81, 0.06, -1.91], ["B", -0.06, -1.81, -1.91], ["B", 1.79, -1.8, 0.74], ["B", 1.8, 0.11, 1.96], ["B", -0.11, -1.8, 1.96]], "0": [["N", 1.02, 0.87, 1.13], ["N", 1.01, -1.14, -0.88], ["N", -1.38, 0.78, -0.8], ["N", -0.96, -1.09, 1.08], ["B", 0.74, 1.48, -1.45], ["B", -0.68, 1.64, -1.65], ["B", 1.91, -0.2, -1.7], ["B", 1.92, 1.7, 0.2], ["B", 0.03, 1.69, 1.96], ["B", 0.03, -1.96, -1.69], ["B", -1.97, 1.69, 0.17], ["B", -1.98, -0.18, -1.71], ["B", -1.81, -0.15, 1.95], ["B", -1.82, -1.95, 0.15], ["B", 1.82, -0.12, 1.95], ["B", 1.82, -1.96, 0.12]], "-1": [["N", 0.97, 0.81, 1.23], ["N", 0.96, -1.24, -0.82], ["N", -1.44, 0.73, -0.78], ["N", -1.0, -1.13, 1.11], ["B", 0.69, 1.38, -1.33], ["B", -0.7, 1.6, -1.62], ["B", 1.79, -0.19, -1.61], ["B", 1.82, 1.62, 0.2], ["B", -0.01, 1.63, 2.01], ["B", -2.01, 1.64, 0.2], ["B", -0.02, -2.02, -1.64], ["B", -2.03, -0.23, -1.66], ["B", 1.78, -0.17, 2.01], ["B", 1.77, -2.02, 0.16], ["B", -1.86, -0.2, 1.99], ["B", -1.86, -2.0, 0.19]]}}}, "notes": {"on all the methods": ["Charges from +3 to −1 were calculated, in a supercell of 128 atoms whose images lie 10.2 Å apart. There, at one mean-value k-point, away from Γ, VASP relaxed 79 defect structures with PBEsol, and then, with r²SCAN, the best at each charge that the defect held. A relaxation stops, often at its first step in the second functional, once it is predicted to gain under 4 meV more in the first or 8 meV in the second (16 after its first step), and that gain is counted. One that runs out of steps may have up to 50 meV left. The size correction (after Kumagai and Oba) uses a static permittivity of 6.9. Of the structures in PBEsol, 52 began from random places, at charges of +3, +2, +1, 0 and −1. Where PBEsol left other forms near the best there, the lowest few were relaxed in r²SCAN too. Last, two in PBEsol began from the best structure of a nearby charge. That stage, with its finds carried to nearby charges, lowered the first supercell's own state by 1.34 eV at +3, 0.81 eV at +2, 3.57 eV at +1, 4.80 eV at 0 and 4.82 eV at −1.", "Only its likeliest places and some random ones were calculated, so a lower one may have been missed.", "A guest that takes a host atom's site, and leaves that atom between the others, can count as this defect too, but the search often misses such forms. The values aren't compared with those of the two as separate defects, which may cost less.", "At a charge of +3, +1, 0 and −1 it has in effect taken one B's site in the first supercell, so the atom without a site is the host's.", "At a charge of −1 the larger supercell changed the energy by far more than is usual, so the two cells may have relaxed to different structures, and the energies and levels there are less sure.", "Only the nearest neighbours are listed, so longer bonds may be left out.", "Every value leaves out spin–orbit coupling, which in r²SCAN hardly changes the host's gap.", "The host was relaxed with its symmetry kept. On a coarser k-mesh that both codes took, VASP's gap with the supercell's PAW files differs from our DFT code's in HSE06 by −0.008 eV (−0.1%), and in DD-RSH-CAM by −0.005 eV (−0.1%).", "DD-RSH-CAM's share of exact exchange comes from the electronic permittivity in r²SCAN, and wasn't made self-consistent. Fitted to the screening in the random-phase approximation on r²SCAN's bands, its inverse range is 1.65 Å⁻¹.", "The search can still miss a lower structure. In 91 settled defects of a random sample, twelve further random starting structures at each charge that they held lowered the least energy at some Fermi level by over 0.1 eV in 11, in r²SCAN's first supercell. The median of those falls was 0.4 eV (17% of the gap), and the largest 1.9 eV. Counting unstable charges too, 27 of 424 states fell by over 0.1 eV. This record's values include no such further random structures.", "To scale any error here, 0.1 eV is 1.7% of this crystal's gap in HSE06. The tests and other runs of ours that the methods' notes cite mostly used earlier builds of the programs."], "on r²SCAN": ["Aligned by the mean electrostatic potential, HSE06's valence-band top lies 0.70 eV below r²SCAN's, and its conduction-band bottom 0.11 eV above r²SCAN's, whose gap is 4.98 eV with the supercell's settings. Unless it is said below, a deep level stays put while those edges move, so its depth changes by that edge's shift.", "With r²SCAN, VASP also relaxed the states that are stable or nearly so in a larger supercell, of 280 atoms whose images lie 13.0 Å apart, and corrected them likewise. That changed their energies by +0.03 eV at +3, −0.25 eV at +2, −0.39 eV at +1, −0.45 eV at 0 and −0.53 eV at −1. The results include those changes, while the structures and the relaxation that follows a capture are the first cell's. Any other charge takes the change of the nearest one that was repeated. Counting from the valence-band top, the first cell alone gave (+3/+1) at 2.29 eV; (+1/0) at 3.66 eV; (0/−1) at 4.94 eV. A still larger cell might move (+3/+1) and the formation energy by up to as much again, either way.", "The level (+3/+1) takes more than one electron at once (negative U), and there the charge +2 lies 1.11 eV higher.", "At a charge of +3, it has 4 N at 1.75 Å, and one B atom has moved 2.6 Å away from it. At a charge of +1, it has 4 N at 1.73 to 1.77 Å, and one B atom has moved 2.7 Å away from it. At a charge of 0, with one unpaired electron and 56% of the atoms' spin on one B, it has 4 N at 1.75 to 1.81 Å, and one B atom has moved 2.6 Å away from it. At a charge of −1, it has 4 N at 1.77 to 1.88 Å and 1 B at 2.03 Å, and one B atom has moved 2.6 Å away from it.", "From its element at 0 K, whatever else that would form, it costs 0.63 eV less.", "At a charge of 0 the defect can capture a hole from the valence-band top, which frees 3.60 eV. Of that relaxation, 0.17 eV is the correction for the cell's size, mostly for the ions' polarisation beyond it. The motion and its forces are only those within the cell. That makes the band 0.85 eV wide at half its height in the cold, and 0.86 eV at 300 K. The two states' parabolas cross 1.2 eV up, which is the classical barrier to capture without light. Any error in HSE06's gap passes into these energies. Stiff modes rule the phonons' mean energy, so the Huang–Rhys factor is a lower bound. In our tests of an earlier version of this method in GaN, emission peaks were 0.15 to 0.9 eV too low, or 4 to 26% of its gap.", "The search stops at a charge of −1, though the defect may have room for more electrons. So a level may be missing, and the formation energy too high where the Fermi level is high.", "With the Fermi level at the valence-band top, the formation energy is 8.62 eV at a charge of +2. By these runs that charge is never stable.", "N₂ is taken as no richer than at 1000 K and 1 bar, and all else is at 0 K.", "The size correction reaches 2.9 eV in the first supercell, so the energy at a charge of +3 is less sure. HSE06 often makes so wide a gap too narrow, by a few tenths of an eV or, in the widest, by over 2 eV, so levels may lie further from one edge or both than is given, and one just inside the true gap may be missed. The edges' error also passes into the formation energies of charged states, and of those with a shallow or localised carrier.", "The chemical potentials rest on energies at 0 K in r²SCAN, by our DFT code, of the elements, the host and any competing phases, each relaxed within its symmetry and searched for lower magnetic states in small cells. Those phases were picked from lists of known and predicted crystals by earlier calculations and learned potentials' estimates, so one may have been missed. Unmeasured cells that seem to be only the host with a little of the guest weren't counted."], "on HSE06": ["Our DFT code then relaxed the perfect cell and five of the defect's structures in HSE06, on the same lattice. The perfect cell's atoms hardly moved. The valence-band top is the perfect cell's highest level, moved by HSE06's step from its k-point to the true top, and the gap of 5.8 eV is HSE06's by our DFT code.", "At each structure's end our DFT code searched for a lower electronic state, with the net spin free. The atoms were held in that search, so it can miss a state that is lower only once they have moved. For the states that count it found none more than 0.03 eV lower.", "With r²SCAN, VASP also relaxed the states that are stable or nearly so in a larger supercell, of 280 atoms whose images lie 13.0 Å apart, and corrected them likewise. That changed their energies by +0.03 eV at +3, −0.25 eV at +2, −0.39 eV at +1, −0.45 eV at 0 and −0.53 eV at −1. HSE06 wasn't run in that cell, and its energies at those charges are given the same changes. A still larger cell might move a level by up to as much again, either way. Any other charge takes the change of the nearest one that was repeated.", "As the Fermi level rises through the gap, the defect's charge goes from +3 to +1, then 0, then −1. (+3/+1) lies 1.97 eV above the valence-band top and 3.82 eV below the conduction-band bottom. It takes more than one electron at once (negative U), and there the charge +2 lies 1.28 eV higher. (+1/0) lies 3.56 eV above the valence-band top and 2.23 eV below the conduction-band bottom. (0/−1) lies 4.74 eV above the valence-band top and 1.05 eV below the conduction-band bottom.", "Counting from the valence-band top, the study from r²SCAN's energies, in the same gap, has (+3/+1) at 2.08 eV; (+1/0) at 3.60 eV; (0/−1) at 4.87 eV.", "At a charge of +3, it has 4 N at 1.74 to 1.76 Å, and one B atom has moved 2.6 Å away from it. At a charge of +1, it has 4 N at 1.75 to 1.79 Å, and one B atom has moved 2.8 Å away from it. At a charge of 0, with one unpaired electron and 33% of the atoms' spin on one B, it has 4 N at 1.77 to 1.82 Å, and one B atom has moved 2.6 Å away from it. At a charge of −1, it has 4 N at 1.78 to 1.89 Å and 1 B at 2.05 Å, and one B atom has moved 2.6 Å away from it.", "The defect's own relaxation in HSE06 gained 0.00 eV at +3, 0.03 eV at +2, 0.02 eV at +1, 0.02 eV at 0 and 0.01 eV at −1.", "At a charge of 0 the defect can capture a hole from the valence-band top, which frees 3.56 eV. Of that relaxation, 0.17 eV is the correction for the cell's size, mostly for the ions' polarisation beyond it. The motion and its forces are only those within the cell. That makes the band 0.83 eV wide at half its height in the cold, and 0.84 eV at 300 K. The two states' parabolas cross 1.3 eV up, which is the classical barrier to capture without light. Any error in HSE06's gap passes into these energies. Stiff modes rule the phonons' mean energy, so the Huang–Rhys factor is a lower bound. This hybrid's light, as it's calculated here, wasn't checked against measurement.", "The search stops at a charge of −1, though the defect may have room for more electrons. So a level may be missing where the Fermi level is high.", "HSE06 often makes so wide a gap too narrow, by a few tenths of an eV or, in the widest, by over 2 eV, so levels may lie further from one edge or both than is given, and one just inside the true gap may be missed."], "on DD-RSH-CAM": ["Our DFT code then relaxed the perfect cell and five of the defect's structures in DD-RSH-CAM, on the same lattice. The perfect cell's atoms hardly moved. The valence-band top is the perfect cell's highest level, moved by DD-RSH-CAM's step from its k-point to the true top, and the gap of 6.5 eV is DD-RSH-CAM's by our DFT code. DD-RSH-CAM's share of exact exchange falls from 100% at short range to 22% at long range, which is the inverse of the crystal's electronic permittivity, and is half way between at 0.3 Å.", "At each structure's end our DFT code searched for a lower electronic state, with the net spin free. The atoms were held in that search, so it can miss a state that is lower only once they have moved. For the states that count it found none more than 0.03 eV lower.", "With r²SCAN, VASP also relaxed the states that are stable or nearly so in a larger supercell, of 280 atoms whose images lie 13.0 Å apart, and corrected them likewise. That changed their energies by +0.03 eV at +3, −0.25 eV at +2, −0.39 eV at +1, −0.45 eV at 0 and −0.53 eV at −1. DD-RSH-CAM wasn't run in that cell, and its energies at those charges are given the same changes. A still larger cell might move a level by up to as much again, either way. Any other charge takes the change of the nearest one that was repeated.", "As the Fermi level rises through the gap, the defect's charge goes from +3 to +1, then 0, then −1. (+3/+1) lies 2.45 eV above the valence-band top and 4.09 eV below the conduction-band bottom. It takes more than one electron at once (negative U), and there the charge +2 lies 1.29 eV higher. (+1/0) lies 4.06 eV above the valence-band top and 2.48 eV below the conduction-band bottom. (0/−1) lies 5.26 eV above the valence-band top and 1.28 eV below the conduction-band bottom.", "Counting from the valence-band top, the study from r²SCAN's energies, in HSE06's gap of 5.8 eV, has (+3/+1) at 2.08 eV; (+1/0) at 3.60 eV; (0/−1) at 4.87 eV. That puts (+3/+1) 3.71 eV, (+1/0) 2.19 eV and (0/−1) 0.92 eV below HSE06's conduction-band bottom.", "At a charge of +3, it has 4 N at 1.73 to 1.76 Å, and one B atom has moved 2.6 Å away from it. At a charge of +1, it has 4 N at 1.75 to 1.79 Å, and one B atom has moved 2.8 Å away from it. At a charge of 0, with one unpaired electron and 33% of the atoms' spin on one B, it has 4 N at 1.77 to 1.82 Å, and one B atom has moved 2.6 Å away from it. At a charge of −1, it has 4 N at 1.77 to 1.88 Å and 1 B at 2.05 Å, and one B atom has moved 2.6 Å away from it.", "The defect's own relaxation in DD-RSH-CAM gained 0.01 eV at +3, 0.03 eV at +2, 0.02 eV at +1, 0.03 eV at 0 and 0.01 eV at −1.", "At a charge of 0 the defect can capture a hole from the valence-band top, which frees 4.06 eV. The atoms then move, by 1.6 amu^½ Å in mass-weighted distance, and give 1.18 eV to phonons, so the emission peaks at 2.88 eV. Of that relaxation, 0.17 eV is the correction for the cell's size, mostly for the ions' polarisation beyond it. The motion and its forces are only those within the cell. That makes the band 0.85 eV wide at half its height in the cold, and 0.86 eV at 300 K. The two states' parabolas cross 1.8 eV up, which is the classical barrier to capture without light. Any error in DD-RSH-CAM's gap passes into these energies. Stiff modes rule the phonons' mean energy, so the Huang–Rhys factor is a lower bound. This hybrid's light, as it's calculated here, wasn't checked against measurement.", "The search stops at a charge of −1, though the defect may have room for more electrons. So a level may be missing where the Fermi level is high."]}, "run_times": ["HSE06 single point, with a search for lower states, in our DFT code, 2 runs (128 to 129 atoms): 197 to 293 s each on 8 vCPUs (AMD EPYC, Intel Xeon).", "HSE06 relaxation, with a search for lower states, in our DFT code, 7 runs (128 to 129 atoms): 89 to 1,024 s each on 8 vCPUs (AMD EPYC, Intel Xeon).", "HSE06 band edges of the host in our DFT code (2 atoms): 5 s on 16 vCPUs (AMD EPYC).", "DD-RSH-CAM single point, with a search for lower states, in our DFT code, 2 runs (128 to 129 atoms): 230 to 286 s each on 8 vCPUs (Intel Xeon).", "DD-RSH-CAM relaxation, with a search for lower states, in our DFT code, 7 runs (128 to 129 atoms): 183 to 4,605 s each on 8 vCPUs (AMD EPYC, Intel Xeon).", "DD-RSH-CAM band edges of the host in our DFT code (2 atoms): 8 s on 16 vCPUs (AMD EPYC).", "HSE06 single point of a reference in our DFT code (1 atoms): 12 s on 8 vCPUs (AMD EPYC).", "r²SCAN single point, with a search for lower states, in our DFT code, 5 runs (128 to 129 atoms): 42 to 198 s each on 8 vCPUs (AMD EPYC, Intel Xeon).", "r²SCAN single point of a reference in our DFT code (1 atoms): 3 s on 8 vCPUs (AMD EPYC).", "G₀W₀ of the host in our DFT code (2 atoms): 7 s on 16 vCPUs (AMD EPYC).", "G₀W₀ of a doped supercell in our DFT code, 2 runs (129 atoms): 56 to 58 s each on 16 vCPUs (Intel Xeon)."]}